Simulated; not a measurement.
{"formula": "Sr4MnRuO8", "space_group": "P4/mmm", "property": "Mössbauer parameters", "of": {"nucleus": "99Ru"}, "method": {"name": "r²SCAN", "program": "dft", "known_error": "In our tests its isomer shifts missed 11 measured ones by 0.06 mm/s on average, of a range of 1.9."}, "notes": ["The parameters are for atoms at rest. Velocities are for the γ ray of 89.4 keV. They are calculated without the U, on the structure and in the magnetic order that r²SCAN+U gave. The coupling is eQVzz, for the excited level's tabulated quadrupole moment Q of +231 mb (Stone, IAEA, INDC(NDS)-0833, 2021).", "The hyperfine field rests on the calculated magnetic order, leaves out its orbital and dipolar parts, which can be as large, and isn't given as a value. In our tests on two oxides, with parallel spins, it was 0.9 and 2.9 times the measured one.", "The isomer shift is against Ru metal, from the density at the nucleus by a straight line that is fitted to the measured shifts of 11 sites. Four of those are complex ions, which we calculated in salts of our own choice. We haven't compared this nucleus's calculated couplings with measured ones.", "The gradients are those of the magnetic state, whose order, uneven filling of the orbitals or slight distortion can give a site a gradient or an asymmetry that the structure's symmetry forbids.", "The gradient at Ru depends on how its open d shell is filled, which spin–orbit coupling, left out here, can change. In our tests on four salts of Fe with nearly degenerate d orbitals, the splittings were mostly 1.6 to 3 times too large.", "The remaining notes are on the crystal's structure and ground state.", "r²SCAN+U can choose the wrong magnetic order, or give one to a crystal that really has none."], "caution": "The crystal's structure or ground state is in some doubt; see the notes after the results.", "values": {"sites": {"Ru": {"isomer_shift_mm_per_s": -0.19, "quadrupole_coupling_mm_per_s": 0.58, "Vzz_1e21_V_per_m2": 7.52, "asymmetry": 0.8, "Vzz_axis": "at right angles to c (towards a neighbouring O)", "contact_hyperfine_field_T": null}}}, "structure": {"cell": {"a": 3.861, "c": 12.551}, "sites": [["Sr", "2g", 0, 0, 0.3485], ["Sr", "2h", 0.5, 0.5, 0.1385], ["Mn", "1a", 0, 0, 0], ["Ru", "1d", 0.5, 0.5, 0.5], ["O", "2e", 0, 0.5, 0.5], ["O", "2f", 0, 0.5, 0], ["O", "2g", 0, 0, 0.156], ["O", "2h", 0.5, 0.5, 0.3388]], "relaxed_in": "r²SCAN+U (U = 1.7 eV on Mn)", "starting_structure": "a calculated one from the Materials Project"}, "ground_state": {"method": "r²SCAN+U", "program": "dft", "energy_above_hull_meV_per_atom": 11, "magnetic_order": "antiferromagnetic"}, "notes_on_the_results": {"notes": ["At Ru the calculation gives a contact hyperfine field of size 32.3 T.", "By Löwdin's projections, Ru's d orbitals hold 6.21 electrons, and dxy + dx²−y² − (dxz + dyz)/2 − dz² is +0.24, with z along the axis of Vzz. These counts move charge from anions to cations, so they compare only between sites with like neighbours, and to about 0.03 electron. A positive imbalance makes Vzz more positive, but uneven p orbitals, which aren't counted, often outweigh it.", "The remaining notes are on the crystal's structure and ground state.", "The crystal lies 11 meV per atom above another structure of this formula, one from the Materials Project in space group Cmmm.", "In its magnetic order, a distortion strains the crystal by up to 0.8%, which is averaged out in the structure that is given.", "The electrons with a U may settle in several states, and this is the lowest that a search found in this cell.", "The crystal comes out as a metal with its U, which suits insulators: a U favours moments, and an order of charges or orbitals that would open a gap can be missed.", "The ground state leaves out spin–orbit coupling, which is strong on Ru, and can change or remove the moments, and with them the order and any gap."]}, "run_times": {"this_property": ["r²SCAN single point (28 atoms, 24 k-points, spin-polarised): 3.3 min on 4 vCPUs (Intel Xeon).", "r²SCAN single point, 2 runs (28 atoms, 240 k-points, spin-polarised): 92 s to 2.8 min each on 16 vCPUs.", "r²SCAN single point with electric field gradients, 2 runs (28 atoms, spin-polarised): 2.1 min (162 k-points) and 3.8 min (270 k-points) on 16 vCPUs (Intel Xeon).", "Together these used 2.9 vCPU-hours."]}}